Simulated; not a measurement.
{"formula": "CaNi2Cu", "space_group": "R3m", "property": "magnetic ground state among collinear orders", "method": {"name": "r²SCAN", "program": "dft", "known_error": "On metals of V to Ni other than oxides and halides in our tests, it told rightly whether a magnet has a net moment or is an antiferromagnet in 82 of 96, made strong magnets' net moments 14% too large on average, and gave moments to 13 of 22 that have no magnetic order. Its competing phases and elements may have used any of our builds. Put on one zero, their energies agreed within 0.13 meV per atom in nine of ten, but about one magnetic run in fifty ended in another state."}, "notes": ["The moments are spins alone, and a site's is that within a sphere whose radius is about 0.4 of its atom's shortest bond.", "A label such as Ni1 counts that element's sites, in the structure's order.", "Moments that are too large can reverse the polarisation's sign, as they do in iron.", "In our tests r²SCAN made most magnetic metals' net moments too large, a few by over half. A weak moment can be several times too large, and even a large one may not be real."], "caution": "Some of these results are doubtful; see the notes after them.", "values": {"magnetic_order": "ferromagnetic", "kind_of_order_is_decided_in_this_method": false, "net_moment_μB_per_formula_unit": 0.58, "magnetisation_T": 0.099, "site_moments_μB": {"Ni1": 0.35, "Ni2": 0.38}, "spin_polarisation_at_fermi_level_percent": -15, "list_of_orders": [{"order": "parallel spins", "energy_meV_per_magnetic_atom": 0}, {"order": "spins opposed in all of the Ni1–Ni2 pairs at 4.64 Å", "energy_meV_per_magnetic_atom": 0.8}, {"order": "no moments", "energy_meV_per_magnetic_atom": 11.7}]}, "structure": {"cell": {"a": 4.025, "c": 14.458}, "sites": [["Ca", "3a", 0, 0, 0], ["Ni", "3a", 0, 0, 0.1898], ["Ni", "3a", 0, 0, 0.5103], ["Cu", "3a", 0, 0, 0.8082]], "relaxed_in": "r²SCAN", "starting_structure": "a calculated one from the Alexandria database"}, "ground_state": {"method": "r²SCAN", "program": "dft", "energy_above_hull_meV_per_atom": 60}, "notes_on_the_results": {"notes": ["By their coarse meshes of k-points, the list's energies can be several meV off.", "The polarisation is averaged over about 0.1 eV, and is negative since it favours the minority spin.", "Another structure of this formula, one from OQMD in space group R-3m, lies 58 meV per atom below the crystal.", "The magnetic order is undecided, since the lowest states are too close to rank with confidence. One of them has opposed spins and no net moment, and the values are for another. DFT often gives a metal weak moments that the real one lacks, so this one's may not be real.", "This is the lowest state found from ten collinear starts. The list's distances and energies, per Ni, are from rougher runs with fewer k-points, on the structure relaxed from parallel spins. With the full k-points, and relaxed only where that promised a gain, the best other state lies 0.4 meV per Ni higher."]}}